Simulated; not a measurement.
{"formula": "ZnCoAs2O7", "space_group": "P2_1/c", "property": "effective masses", "method": {"name": "r²SCAN+U without spin–orbit coupling or phonons, as the bare bands' conductivity masses, averaged over each edge's carriers at 300 K", "program": "The DFT code and BoltzTraP2 26.3.1"}, "notes": ["A carrier's mass is the harmonic mean over directions.", "The distance to the next band is the least at one k-point, among the states within 0.1 eV of the edge.", "The moments are held in their order, which a real crystal may have lost at 300 K. Another order, even of nearly the same energy, can halve or double a heavy mass.", "Values are capped at 50 mₑ. A heavier mass is only rough, and the interpolation's noise can make it far too light.", "These masses can depend strongly on the U, and with the same U two codes differed by a quarter in one of our tests. Real carriers in such a crystal may hop as small polarons, which are left out.", "Coordinates of k are in the reciprocal axes of the conventional cell.", "The remaining notes are on the crystal's structure and ground state.", "In our tests on oxides, the gap in r²SCAN with a U missed measured ones by 0.5 eV on average, and was about as often too wide as too narrow.", "r²SCAN+U can choose the wrong magnetic order, or give one to a crystal that really has none."], "caution": "Some of these results are doubtful; see the notes after them.", "structure": {"cell": {"a": 7.208, "b": 8.535, "c": 9.576, "beta": 114.49}, "sites": [["Zn", "4e", 0.2312, 0.0676, 0.1157], ["Co", "4e", 0.3047, 0.0568, 0.6706], ["As", "4e", 0.0468, 0.7384, 0.7309], ["As", "4e", 0.48, 0.7314, 0.0366], ["O", "4e", 0.0208, 0.5926, 0.6064], ["O", "4e", 0.0928, 0.59, 0.1723], ["O", "4e", 0.1486, 0.2437, 0.7168], ["O", "4e", 0.2436, 0.6735, 0.9007], ["O", "4e", 0.3615, 0.2418, 0.5518], ["O", "4e", 0.4569, 0.5977, 0.6146], ["O", "4e", 0.4786, 0.0794, 0.3428]], "relaxed_in": "r²SCAN+U (U = 2.3 eV on Co)", "starting_structure": "a calculated one from the Materials Project"}, "values": {"electron_mass_mₑ": 0.37, "electron_masses_by_direction_mₑ": {"at 4° from the normal to the ab plane": 0.35, "at 4° from a": 0.36, "along b": 0.4}, "electron_density_of_states_mass_mₑ": 0.36, "effective_density_of_conduction_states_at_300_K_per_cm3": 5.5e+18, "conduction_bottom_at": "Γ", "distance_to_the_next_conduction_band_of_its_spin_eV": 1.05, "hole_mass_mₑ": 16, "hole_masses_by_direction_mₑ": {"at 3° from [101]": "over 50", "across that direction": 12}, "hole_density_of_states_mass_mₑ": 14, "effective_density_of_valence_states_at_300_K_per_cm3": 1.2e+21, "valence_top_at": "near k = (0.17, 0.49, −0.54)", "distance_to_the_next_valence_band_of_its_spin_eV": 0.0}, "ground_state": {"method": "r²SCAN+U", "program": "dft", "energy_above_hull_meV_per_atom": 17, "magnetic_order": "antiferromagnetic"}, "notes_on_the_results": {"notes": ["Holes, whose edge lies at a point near k = (0.17, 0.49, −0.54): 82 mₑ at 3° from [101] and 11.6 across that direction, with a harmonic mean of 16.3. Their density-of-states mass, with all bands and valleys, is 13.5 mₑ. At the edge's own wavevector, the next band of its spin lies 0.05 eV lower. Among the states within 0.1 eV of the edge, that vertical distance falls to zero.", "HSE06 puts the valence top near k = (0.2, 0.5, −0.4), so the holes' masses may differ from these."], "on_the_method": {"known_error": "We have no test on magnets or on bands as narrow as its holes', whose masses depend strongly on the functional and the U, and whose real carriers often hop as small polarons."}}, "run_times": {"this_property": ["r²SCAN+U single point with band energies, 8 runs (44 atoms, 72 k-points, spin-polarised): from 45 s (bands at 1 k-point) to 8.8 min (bands at 160 k-points) on 16 vCPUs, summing to 29 min.", "BoltzTraP2, band interpolation and Boltzmann transport (44 atoms, 14 bands, 314 irreducible k-points): 6 s on 4 vCPUs (Intel Xeon).", "Together these used 7.7 vCPU-hours."]}}